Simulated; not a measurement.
{"formula": "Mg12PtIn3", "space_group": "P4/mmm", "property": "plasma frequency and Fermi velocity", "method": {"name": "r²SCAN", "program": "The DFT code and BoltzTraP2 26.3.1", "known_error": "In our tests on 28 metals, its plasma frequencies missed the measured ones by 13% in the median and were mostly too high, most of all in the magnets Fe and FeSn, at 1.7 and 2.6 times the measured."}, "notes": ["BoltzTraP2 interpolated the bands from 1080 irreducible k-points. The sums over the Fermi surface are at 300 K, without spin–orbit coupling. The plasma frequency is Drude's, unscreened. All electrons are taken to have one mean free path λ, which isn't calculated. Correlations that make electrons heavier are left out."], "values": {"plasma_frequency_eV": 6.46, "rms_fermi_velocity_1e5_m_per_s": 9.45, "resistivity_times_mean_free_path_1e-16_ohm_m2": 11.6, "lowest_plasma_frequency_eV": 5.9, "highest_plasma_frequency_eV": 6.72, "resistivity_times_mean_free_path_along_best_axis_1e-16_ohm_m2": 10.8, "resistivity_times_mean_free_path_along_worst_axis_1e-16_ohm_m2": 13.9}, "structure": {"cell": {"a": 4.399, "c": 17.34}, "sites": [["Mg", "1a", 0, 0, 0], ["Mg", "1b", 0, 0, 0.5], ["Mg", "2g", 0, 0, 0.2385], ["Mg", "4i", 0, 0.5, 0.1073], ["Mg", "4i", 0, 0.5, 0.3694], ["Pt", "1c", 0.5, 0.5, 0], ["In", "1d", 0.5, 0.5, 0.5], ["In", "2h", 0.5, 0.5, 0.2401]], "relaxed_in": "r²SCAN", "starting_structure": "a calculated one from the Alexandria database"}, "ground_state": {"method": "r²SCAN", "program": "dft", "energy_above_hull_meV_per_atom": 37, "magnetic_order": "none"}, "notes_on_the_results": {"notes": ["The plasma frequency is 6.72 eV in the ab plane and 5.90 along c, with a root mean square of 6.46. On their own k-mesh, these sums have 0.37 states per eV and atom at the Fermi level.", "The resistivity times λ is 10.8 × 10⁻¹⁶ Ω m² in the ab plane and 13.9 along c, with a harmonic mean of 11.6."]}, "run_times": {"this_property": ["r²SCAN single point with band energies, 9 runs (16 atoms, 243 k-points): from 12 s (bands at 40 k-points) to 55 s (bands at 1,080 k-points) on 16 vCPUs (AMD EPYC), summing to 3.7 min.", "BoltzTraP2, band interpolation and Boltzmann transport, 5 runs (16 atoms, 11 bands): from 9 s (40 irreducible k-points) to 19 s (1,080 irreducible k-points) on 4 vCPUs (AMD EPYC), summing to 68 s.", "Together these used 64 vCPU-minutes."]}}